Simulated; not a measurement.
{"formula": "InGeO3", "space_group": "P-31m", "property": "doping limits", "method": {"name": "r²SCAN supercells of the charged native defects, at one k-point, corrected for their size, and set against HSE06's band edges", "program": "VASP 6.6.1, with our DFT code for the band edges and the permittivity, and pydefect 0.10.1 for the correction", "known_error": "Where two crystals' limits differed by 0.75 eV or more, the one with the lower value had reached the higher measured carrier density in 26 of 26 p-type pairs, mostly against three oxides, and 36 of 47 n-type ones, and in wide gaps the limits can be too hopeful by 0.7 eV or more."}, "notes": ["A limit is the Fermi level at which the first of these native defects costs nothing, and says nothing of whether a dopant dissolves or is shallow.", "The remaining notes are on the crystal's structure and ground state.", "The gap of an oxide of Zn, Cd, In or tetravalent Sn in r²SCAN is often half the real one."], "caution": "Some of these results are doubtful; see the notes after them.", "structure": {"cell": {"a": 5.316, "c": 5.959}, "sites": [["In", "2c", "1/3", "2/3", 0], ["Ge", "2e", 0, 0, 0.2967], ["O", "6k", 0.317, 0, 0.1973]], "relaxed_in": "r²SCAN", "starting_structure": "a calculated one from the Alexandria database"}, "values": {"host_band_gap_eV": 2.74, "p_type_limit_above_valence_band_eV": 1.4, "n_type_limit_below_conduction_band_eV": -0.86, "growth_for_these_limits": "the only one that competing phases leave"}, "ground_state": {"method": "r²SCAN", "program": "our DFT code", "energy_above_hull_meV_per_atom": 82, "magnetic_order": "none"}, "notes_on_the_results": {"notes": ["The limits are from vacancies of In, Ge and O; the vacancy of a whole Ge₂ group; interstitial In, Ge and O; the antisites In on Ge, In on O, Ge on In, Ge on O, O on In and O on Ge. Net charges are in brackets, with any spin. The elements' usual charges are no guide here, so each is taken with its electrons paired at growing charges of both signs, up to one that is too great for it, and beyond 4 only as far as its ions' full charges lead. Unpaired electrons are tried where one of those states has a level for them. A listed state needn't be the defect's stable one anywhere in the gap, and at a high charge may include carriers that the host traps beside it. A defect that rebuilds its bonds in a way that wasn't calculated may cost less, which would make a limit too hopeful. No group was calculated as an interstitial. The supercell has 80 atoms, and its images lie 10.6 Å apart. There, at one mean-value k-point, away from Γ, VASP relaxed 159 defect structures with PBEsol, and then, with r²SCAN, each defect's best at each charge that it held. A relaxation stops, often at its first step in the second functional, once it is predicted to gain under 4 meV more in the first or 8 meV in the second, and that gain is counted. One that runs out of steps may have up to 50 meV left. The size correction (after Kumagai and Oba) uses a static permittivity of 7.9 to 10.6 by axis.", "Aligned by the mean electrostatic potential, HSE06's valence-band top lies 0.55 eV below r²SCAN's, and its conduction-band bottom 0.25 eV above r²SCAN's, whose gap is 1.94 eV with the supercell's settings. The chemical potentials are bounded by the crystal's competing phases, calculated in our DFT code with r²SCAN at 0 K, and by O₂ at 1000 K and 1 bar, with free energies from CODATA and the NIST-JANAF tables. Any lower form of its own formula is ignored. These energies put the crystal 82 meV per atom above its competing phases of other formulas, so it is taken as level with them, which narrows the chemical potentials' range or fixes them. No growth is in equilibrium with so unstable a crystal. Its own atoms' chemical potentials are on average 0.08 eV higher than those that are used, and one element's may be many times that, which could shift a limit either way.", "p-type limit: 1.40 eV, counted from the valence-band top into the gap. With the Fermi level there, interstitial In (3+) and Ge on In (+) cost nothing. This is with chemical potentials, counted from the elements at 0 K, of −0.50 eV for In, 0.00 eV for Ge and −2.75 eV for O, in equilibrium with elemental Ge, solid In₂O₃ from the Materials Project and solid In₂Ge₂O₇ from the Materials Project.", "In that growth, with the Fermi level at the valence-band top, the formation energies, in the order in which the donors would pin it, are −4.20 eV for interstitial In (3+), −1.39 eV for Ge on In (+), −2.53 eV for interstitial Ge (2+), −2.28 eV for interstitial In (2+, spin 1/2), −2.70 eV for In on O (3+), −1.70 eV for Ge on O (2+), −3.19 eV for Ge on O (4+), −2.33 eV for Ge on O (3+, spin 1/2), −3.53 eV for In on O (5+), −2.68 eV for In on O (4+, spin 1/2), −1.97 eV for interstitial Ge (3+, spin 1/2), −3.88 eV for Ge on O (6+), −2.51 eV for interstitial Ge (4+), −1.18 eV for In on O (2+, spin 1/2), −0.53 eV for interstitial In (+), −1.07 eV for the O vacancy (2+), −2.51 eV for Ge on O (5+, spin 1/2), 0.01 eV for the O vacancy (+, spin 1/2), 0.42 eV for In on O (+), 2.17 eV for interstitial O (2+), 1.28 eV for In on Ge (+), 9.87 eV for O on Ge (2+), 9.84 eV for O on Ge (+, spin 1/2) and 11.91 eV for O on In (+). Where a defect costs more at a greater charge, by these energies it never takes that charge with the Fermi level in the gap. Interstitial In (3+) has 6 O at 2.27 Å.", "n-type limit: −0.86 eV, counted from the conduction-band bottom into the gap, and so inside the band. Only with the Fermi level there would In on Ge (−) cost nothing. This is in the same growth.", "In that growth, with the Fermi level at the conduction-band bottom, the formation energies, in the order in which the acceptors would pin it, are 0.86 eV for In on Ge (−), 3.26 eV for the In vacancy (3−), 4.72 eV for the Ge vacancy (3−, spin 1/2), 3.25 eV for interstitial O (2−), 6.92 eV for the Ge vacancy (4−), 9.22 eV for O on In (5−), 3.94 eV for Ge on O (2−), 8.44 eV for O on Ge (4−), 8.52 eV for O on In (4−, spin 1/2), 13.82 eV for the Ge₂ vacancy (6−), 4.78 eV for the Ge vacancy (2−), 5.01 eV for the In vacancy (2−, spin 1/2), 7.74 eV for O on In (3−), 13.36 eV for the Ge₂ vacancy (5−, spin 1/2), 8.16 eV for O on Ge (3−, spin 1/2), 5.45 eV for O on In (2−, spin 1/2), 3.33 eV for Ge on O (−, spin 1/2), 13.35 eV for the Ge₂ vacancy (4−, spin 1), 8.24 eV for O on Ge (2−), 4.54 eV for interstitial O (−, spin 1/2), 10.29 eV for the Ge₂ vacancy (2−), 5.48 eV for the Ge vacancy (−, spin 1/2), 7.08 eV for the In vacancy (−, spin 1), 8.80 eV for O on Ge (−, spin 1/2) and 9.30 eV for O on In (−). Where a defect costs more at a greater charge, by these energies it never takes that charge with the Fermi level in the gap. For the Ge₂ vacancy (3−) there is only a rough estimate from PBEsol, by which it would pin the Fermi level later. In on Ge (−) has 3 O at 2.04 Å and 1 Ge at 2.47 Å, where Ge had 3 O at 1.79 Å and 1 Ge at 2.42 Å.", "HSE06 often falls short in a gap this wide. DD-RSH-CAM, a hybrid whose exact exchange follows the crystal's screening in r²SCAN, puts the band edges 4.1 eV apart, by our DFT code and without spin–orbit coupling. In oxides that is often 0.5 eV or more too wide. With its edges in place of HSE06's, the same defects would give a p-type limit of 2.30 eV and an n-type limit of −0.41 eV. In our tests on four oxides and nitrides, published n-type limits lay within about 0.2 eV of DD-RSH-CAM's, and three p-type ones between the two hybrids'.", "The In vacancy (+), the Ge vacancy (2+), the Ge vacancy (+), the O vacancy (4+), the O vacancy (3+), the Ge₂ vacancy (2+), the Ge₂ vacancy (+), interstitial O (4+), interstitial O (3+), In on Ge (3+), In on Ge (2+), Ge on In (3+), Ge on In (2+), O on In (3+), O on In (2+), O on Ge (4+), O on Ge (3+) and the Ge₂ vacancy (−) are left out, since each doesn't hold that charge here, and takes electrons from the valence band or from distant atoms. The O vacancy (2−), the O vacancy (−), the Ge₂ vacancy (8−), the Ge₂ vacancy (7−), interstitial In (−), interstitial Ge (2−), interstitial Ge (−), interstitial O (4−), interstitial O (3−), In on Ge (3−), In on Ge (2−), In on O (−), Ge on In (−), Ge on O (4−), Ge on O (3−), O on Ge (6−) and O on Ge (5−) are left out, since each doesn't hold that charge here, and gives electrons to the conduction band or to distant atoms. Whether a defect holds a charge was tested only in PBEsol or r²SCAN, so a state that is left out might be held with the Fermi level between r²SCAN's band edge and HSE06's. The n-type limit lies beyond r²SCAN's own band edge, so such a state could pin the Fermi level sooner. One of the runs for each of the Ge vacancy (2−), the Ge₂ vacancy (4−, spin 1) and the Ge₂ vacancy (3−) gave no usable energy, so a cheaper form may have been missed. A hole or an electron in a wide orbital that is made of a band's own states is taken to move with that band's edge from r²SCAN to HSE06. The formation energies above include that change, which is 0.25 eV for Ge on O (5+, spin 1/2), 1.10 eV for O on In (+), 1.10 eV for the In vacancy (−, spin 1), 0.55 eV for the In vacancy (2−, spin 1/2) and 1.10 eV for the Ge₂ vacancy (2−). Far inside a band, a charge state that wasn't calculated can form first. So may one that the defect doesn't hold at the band's edge. Such a limit can therefore be too hopeful, by up to about 1 eV."]}, "run_times": {"this_property": ["Our DFT code, r²SCAN single point (10 atoms, 81 k-points): 6 s on 4 vCPUs (AMD EPYC).", "Our DFT code, HSE06 single point with band energies (10 atoms, 81 k-points, bands at 2 k-points): 32 s on 16 vCPUs (AMD EPYC).", "Our DFT code, r²SCAN single point with band energies (10 atoms, 180 k-points, bands at 4 k-points): 7 s on 4 vCPUs (AMD EPYC).", "Our DFT code, r²SCAN DFPT Γ-point phonons, permittivity and Born charges with their ground state (10 atoms, 5×5×5 k-mesh, further k-points of its own for the field's response): 1.7 min on 4 vCPUs (Intel Xeon 6975P-C).", "pydefect, finite-size charge corrections, 210 runs: 2 to 3 s each on 4 vCPUs, summing to 8.8 min.", "Our DFT code, r²SCAN DFPT permittivity and Born charges with their ground state (10 atoms, 5×5×5 k-mesh, further k-points of its own for the field's response): 20 s on 16 vCPUs (AMD EPYC).", "Our DFT code, RPA@r²SCAN dielectric matrix at one q-point with its ground state (10 atoms, 3 k-points, 1,309 empty bands, 150 eV screening cutoff): 10 s on 16 vCPUs (AMD EPYC).", "Our DFT code, DD-RSH-CAM single point (10 atoms, 81 k-points): 30 s on 16 vCPUs (AMD EPYC).", "Our DFT code, DD-RSH-CAM's screened stand-in single point with band energies (10 atoms, 81 k-points, bands at 2 k-points): 47 s on 16 vCPUs (AMD EPYC).", "Its runs, timed or not, include those on the perfect crystal, and any on an element, but not those behind its hull of competing phases."]}}